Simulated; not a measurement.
{"formula": "La4N2S3", "space_group": "Pnnm", "property": "elastic stiffness", "method": {"name": "r²SCAN, from the stresses under strains of about 1% with the atoms relaxed, at 0 K", "program": "dft", "known_error": "In our tests of r²SCAN on semiconductors and insulators without moments, the bulk modulus was typically 6% from the measured one (167 crystals), and the shear modulus 4%, mostly too high (57)."}, "notes": ["The constants are the independent ones, in Voigt's notation, with x along a and y in the plane of a and b.", "The first three moduli are a polycrystal's, as Hill's means of Reuss's and Voigt's bounds, and they give the sound speeds and the Debye temperature. The hydrostatic bulk modulus is a single crystal's, in the limit of zero pressure. The minimum conductivity is Cahill's estimate of what vibrations alone would carry in the same solid fully disordered, at high temperature, and isn't the crystal's.", "An elastically stable crystal can still have unstable vibrations.", "The remaining notes are on the crystal's structure and ground state.", "The gap in r²SCAN is typically 20 to 30% too narrow, by our tests."], "caution": "Some of these results are doubtful; see the notes after them.", "structure": {"cell": {"a": 6.719, "b": 15.664, "c": 4.087}, "sites": [["La", "4g", 0.2197, 0.4349, 0], ["La", "4g", 0.2713, 0.1555, 0], ["N", "4g", 0.1271, 0.5831, 0], ["S", "2a", 0, 0, 0], ["S", "4g", 0.2892, 0.7985, 0]], "relaxed_in": "r²SCAN", "starting_structure": "a calculated one from the Materials Project"}, "values": {"bulk_modulus_GPa": 57.8, "shear_modulus_GPa": 30.6, "young_modulus_GPa": 78.0, "poisson_ratio": 0.28, "elastically_stable": true, "elastic_constants_GPa": {"C11": 43.6, "C12": 51.7, "C13": 44.7, "C22": 143, "C23": 64.4, "C33": 147, "C44": 48.6, "C55": 45.3, "C66": 29.8}, "density_g_per_cm3": 5.25, "hydrostatic_bulk_modulus_GPa": 42.8, "bulk_modulus_bounds_GPa": [42.8, 72.8], "shear_modulus_bounds_GPa": [24.9, 36.2], "universal_anisotropy_index": 3.0, "bulk_over_shear_modulus": 1.89, "young_moduli_along_x_y_z_GPa": [21.0, 80.2, 99.5], "linear_compressibilities_along_x_y_z_per_TPa": [25.6, -2.28, 0.01], "longitudinal_sound_speed_km_per_s": 4.33, "transverse_sound_speed_km_per_s": 2.41, "mean_sound_speed_km_per_s": 2.69, "debye_temperature_K": 278, "minimum_lattice_thermal_conductivity_W_per_m_K": 0.61}, "ground_state": {"method": "r²SCAN", "program": "dft", "energy_above_hull_meV_per_atom": 0, "magnetic_order": "none"}, "notes_on_the_results": {"notes": ["The crystal is so anisotropic that its polycrystal's moduli are only a rough guide."]}, "run_times": {"this_property": ["r²SCAN relaxation in a fixed cell for the elastic constants, 7 runs (18 atoms, 48 k-points): from 11 s (3 steps) to 22 s (5 steps) on 16 vCPUs (AMD EPYC), summing to 2.2 min."]}}